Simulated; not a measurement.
{"formula": "V2GaC", "space_group": "P6_3/mmc", "property": "optical response and colour of a metal", "method": {"name": "r²SCAN", "program": "dft", "known_error": "In our tests on 21 metals, its reflectance near 633 nm missed the measured one by 4 percentage points in the median, but by 19 to 28 in copper, TiN and AuAl₂, and in an earlier test by 38 in VN."}, "notes": ["The spectrum is that of independent particles, without local fields or spin–orbit coupling. The free electrons' damping isn't calculated, but taken as 0.1 eV. The transitions between bands are smeared by 0.1 eV, and their lifetimes, which would smooth peaks and dips, are left out.", "A reflectance is a flat surface's at normal incidence, and the colour is that of its mirror reflection in daylight. They and ε are means over polarisations. The film is free-standing and has that mean ε, and the sunlight is AM1.5G. The sphere is far smaller than the wavelength, and a value for a range is a mean over photon energy. The dip is the lowest clear local minimum from 390 to 750 nm, and its place is only rough.", "The lowest plasmon is taken as the first energy at which ε₁ rises through zero with an ε₂ under 2, or under 5 if that zero is sharp. The strongest peak of energy loss can lie far higher. Over 8 eV ε₁ often grazes zero, so the plasmon can be many eV wide, and another zero could have counted. Its energy hasn't been tested against measurement."], "values": {"unscreened_plasma_energy_of_free_electrons_eV": 3.98, "least_unscreened_plasma_energy_over_polarisations_eV": 2.77, "polarisation_of_plasmon_and_onset": "across c", "lowest_plasmon_eV": 14.52, "interband_onset_eV": null, "reflectance_percent": {"450 nm": 52, "550 nm": 51, "633 nm": 48, "650 nm": 47}, "permittivity_at_633_nm": {"ε1": 11, "ε2": 18}, "dip_in_reflectance": {"wavelength_nm": 480, "reflectance_percent": 48}, "interband_ε2": {"0.5 eV": 40, "0.75 eV": 26, "1 eV": 28, "1.25 eV": 18, "1.5 eV": 16, "2 eV": 18, "3 eV": 18, "5 eV": 14}, "colour_CIELAB": {"L*": 76, "a*": -2, "b*": -1, "C*": 2}, "sunlight_absorbed_by_an_opaque_piece_percent": 48, "daylight_through_a_10_nm_film_percent": 20, "width_of_hyperbolic_range_eV": 0.0, "absorption_of_a_small_sphere_in_water_um2_per_um3": {"400 to 700 nm": 11, "700 to 1350 nm": 5.9}, "mean_interband_ε2_from_800_to_2500_nm": 25}, "structure": {"cell": {"a": 2.917, "c": 12.777}, "sites": [["V", "4f", "1/3", "2/3", 0.586], ["Ga", "2c", "1/3", "2/3", 0.25], ["C", "2a", 0, 0, 0]], "relaxed_in": "r²SCAN", "starting_structure": "a calculated one from the Materials Project"}, "ground_state": {"method": "r²SCAN", "program": "dft", "energy_above_hull_meV_per_atom": 0, "magnetic_order": "none"}, "notes_on_the_results": {"notes": ["The free electrons' plasma energy is 3.98 eV (4.5 across c and 2.8 along c). The plasmon is given for light polarised across c, where the crystal conducts best. That polarisation's ε₁ first rises through zero at 1.39 eV, but with an ε₂ of 15 that is too damped to count as a plasmon. The lowest zero that is sharp, or has little loss, is the plasmon at 14.52 eV.", "Up to 8 eV, the mean ε₂ of the transitions between bands has local peaks of 23 at 2.3 eV and 17 at 4.8 eV. For light polarised across c, the ε₂ of the transitions between bands is already over 1 at 0.3 eV, the lowest energy that is looked at, so no onset is given. A clear window, in which it stays under 1 just above the plasmon, is looked for only where the plasmon lies under 5 eV.", "At 633 nm, depending on the polarisation, it reflects 46% across c and 51% along c, a contrast of 6 points by the unrounded values.", "Between 0.5 and 5 eV, a small sphere of it in water absorbs with its most prominent peak at 3.30 eV, where its cross-section for each volume is 26 μm² per μm³ and ε is −1.8 + 10i for the polarisation that absorbs most. By 5 eV that cross-section has risen further, to 37. The sphere's plasmon needs ε₁ near −3.5 and a small ε₂.", "From 0.52 eV to 1.38 eV, ε₁ is negative for one polarisation and positive for another, and that is the widest of several such stretches. But to count as hyperbolic it has to be larger in size than ε₂ in both, and no such range is 0.05 eV wide. Within that stretch it comes nearest at 0.76 eV, where ε is −21 + 31i across c and 16 + 25i along c."]}, "run_times": {"this_property": ["r²SCAN single point with independent-particle optics (8 atoms, 900 k-points, 51 empty bands): 9.3 min on 4 vCPUs (Intel Xeon)."]}}